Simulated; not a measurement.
{"formula": "BaZrSe3", "space_group": "Pnma", "property": "Bader charges", "method": {"name": "r²SCAN+rVV10, with Bader's analysis of the density", "program": "our DFT code", "known_error": "In our tests on over 100 crystals, our DFT code's and VASP's mean charges of an element differed by 0.01 e in the median, and by about 0.3 e at most, in perchlorates, where our DFT code's match a calculation with all the electrons."}, "notes": ["A Bader charge is not an oxidation state: in a salt it's usually smaller, and in an alloy it also counts how the atoms share the space.", "Our own script averages the atoms' charges, and gives any maximum of the density on a bond between two like atoms of a non-metal or metalloid to those atoms."], "caution": "The crystal's structure or ground state is in some doubt; see the notes after the results.", "values": {"mean_charges_e": {"Ba": 1.45, "Zr": 2.06, "Se": -1.17}, "mean_basin_volumes_Å3": {"Ba": 26.0, "Zr": 13.6, "Se": 32.4}}, "structure": {"cell": {"a": 9.061, "b": 4.034, "c": 14.956}, "sites": [["Ba", "4c", 0.0675, 0.25, 0.1741], ["Zr", "4c", 0.3362, 0.25, 0.9401], ["Se", "4c", 0.2124, 0.25, 0.7854], ["Se", "4c", 0.3325, 0.25, 0.5053], ["Se", "4c", 0.4743, 0.25, 0.1062]], "relaxed_in": "r²SCAN+rVV10", "starting_structure": "a calculated one from the Alexandria database"}, "ground_state": {"method": "r²SCAN+rVV10", "program": "our DFT code", "energy_above_hull_meV_per_atom": 0, "magnetic_order": "none"}, "notes_on_the_results": {"notes": ["The remaining notes are on the crystal's structure and ground state.", "At its size, the gap in r²SCAN+rVV10 is typically 20 to 40% too narrow, by our tests, and can be under half the real one."]}, "run_times": {"this_property": ["Our DFT code, r²SCAN+rVV10 single point with Bader charges (20 atoms, 72 k-points): 24 s on 16 vCPUs (AMD EPYC)."]}}